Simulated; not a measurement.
{"formula": "SiP", "space_group": "C2/m", "property": "one free layer's structure and bands, and the energy to peel it off the crystal", "method": {"name": "r²SCAN+rVV10, with HSE06 for the gap that is marked so", "program": "dft", "known_error": "In our tests its exfoliation energies lay within the wide scatter of measurements for three crystals and 35% under the one measurement for a fourth, the gaps of 11 monolayers were on average a fifth narrower than tunnelling spectra give on a substrate (which itself narrows them), and the ionisation energies of three dichalcogenides were within 0.15 eV of the usual values on a substrate, so that with the narrow gaps their affinities came out 0.4 to 0.6 eV too large, while wide-gap BN's ionisation energy was 1.5 eV too small. Those tests were all without HSE06."}, "notes": ["Here k is in the reciprocal vectors of the layer's cell.", "The layer's values leave out spin–orbit coupling.", "The layer was relaxed with about 14 Å of vacuum between its images, keeping its symmetry, and wasn't tested for distortions or unstable vibrations. Its cell is converged to about 0.3% by its stress, with any steps made between relaxations in fixed cells.", "The space group and the ground state are the bulk crystal's, as are the sizes of the errors in the later notes, though their warnings about the method hold for the layer too.", "The remaining notes are on the crystal's structure and ground state.", "The gap in r²SCAN+rVV10 is typically 20 to 30% too narrow, by our tests."], "caution": "Some of these results are doubtful; see the notes after them.", "structure": {"free_layer": {"layer_group_in_its_standard_setting": "c2/m11", "cell": {"a": 3.514, "b": 10.36, "gamma": 99.76}, "columns": ["element", "x", "y", "height_Å"], "atoms": [["Si", 0.6827, 0.3654, -1.282], ["Si", 0.3206, 0.6411, -1.061], ["Si", 0.0554, 0.1108, -0.296], ["Si", 0.9446, 0.8892, 0.296], ["Si", 0.6794, 0.3589, 1.061], ["Si", 0.3173, 0.6346, 1.282], ["P", 0.2295, 0.4589, -2.343], ["P", 0.5738, 0.1476, -1.691], ["P", 0.8847, 0.7695, -1.641], ["P", 0.1153, 0.2305, 1.641], ["P", 0.4262, 0.8524, 1.691], ["P", 0.7705, 0.5411, 2.343]], "relaxed_in": "r²SCAN+rVV10"}, "bulk_crystal": {"cell": {"a": 15.845, "b": 3.523, "c": 9.346, "beta": 107.67}, "sites": [["Si", "4i", 0.0686, 0, 0.0941], ["Si", "4i", 0.2597, 0, 0.7059], ["Si", "4i", 0.3676, 0, 0.5818], ["P", "4i", 0.0427, 0, 0.3226], ["P", "4i", 0.3342, 0, 0.3289], ["P", "4i", 0.3501, 0, 0.9458]], "relaxed_in": "r²SCAN+rVV10", "starting_structure": "a calculated one from the Alexandria database"}}, "values": {"exfoliation_energy_meV_per_Å2": 16.2, "exfoliation_energy_meV_per_atom": 49, "layer_band_gap_eV": 2.15, "layer_gap_is_direct": null, "layer_least_direct_gap_eV": 2.19, "layer_least_direct_gap_at": "a point near k = (0, 0.44)", "layer_band_gap_hse06_eV": 2.59, "layer_ionisation_energy_eV": 6.06, "layer_electron_affinity_eV": 3.92, "layer_magnetic_order": "none", "layer_thickness_between_outermost_nuclei_Å": 4.69, "layer_strain_when_freed_percent": {"least": -0.4, "greatest": -0.3}, "layer_spacing_in_the_crystal_Å": 6.88, "shortest_contact_between_layers_Å": 3.67}, "ground_state": {"method": "r²SCAN+rVV10", "program": "dft", "energy_above_hull_meV_per_atom": 0, "magnetic_order": "none"}, "notes_on_the_results": {"notes": ["The layer's gap comes out indirect, with its valence top at a point near k = (0.11, 0.44) and its conduction bottom at Γ, but by under 0.1 eV, too little for the method to settle.", "In HSE06, by the DFT code, at the same positions and without spin–orbit coupling, the layer's gap is 2.59 eV, direct or nearly so. The crystal's gap in HSE06 is 1.62 eV.", "The shortest contact between the crystal's layers is P–P, which may be partly a chemical bond, unlike those in the van der Waals crystals of our tests."]}, "run_times": {"this_property": ["r²SCAN+rVV10 single point, 5 runs (12 atoms): from 11 s (84 k-points) to 12 s (21 k-points, cell with vacuum) on 4 vCPUs (AMD EPYC), summing to 57 s.", "r²SCAN+rVV10 single point, 5 runs (12 atoms, 84 k-points): 6 to 7 s each on 16 vCPUs (AMD EPYC), summing to 31 s.", "r²SCAN+rVV10 relaxation in a fixed cell, 4 runs (12 atoms, 21 k-points, cell with vacuum): from 4 s (5 steps) to 10 s (6 steps) on 16 vCPUs (AMD EPYC), summing to 30 s.", "r²SCAN+rVV10 single point with band energies, 4 runs (12 atoms, 21 k-points, cell with vacuum): from 7 s (bands at 11 k-points) to 12 s (bands at 53 k-points) on 16 vCPUs (AMD EPYC), summing to 38 s.", "r²SCAN+rVV10 single point with band energies (12 atoms, 21 k-points, bands at 8 k-points, cell with vacuum): 16 s on 4 vCPUs (AMD EPYC).", "HSE06 single point with band energies (12 atoms, 20 k-points, bands at 5 k-points): 28 s on 32 vCPUs (AMD EPYC).", "HSE06 single point with band energies (12 atoms, 60 k-points, bands at 4 k-points): 15 s on 16 vCPUs (AMD EPYC).", "Together these used 50 vCPU-minutes."]}}